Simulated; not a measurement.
{"formula": "Cs2CuBrCl3", "space_group": "I4mm", "property": "magnetic ground state among collinear orders", "method": {"name": "r²SCAN+U+rVV10 (U = 3 eV on Cu)", "program": "dft", "known_error": "It can choose the wrong order, or give one to a crystal that really has none, and on three antiferromagnets of divalent Cu in our tests, r²SCAN with a U made the strongest coupling 1.3 to 1.9 times the measured one. Its competing phases and elements may have used any of our builds. Put on one zero, their energies agreed within 0.13 meV per atom in nine of ten, but about one magnetic run in fifty ended in another state."}, "notes": ["The moments are spins alone, and a site's is that within a sphere whose radius is about 0.4 of its atom's shortest bond.", "A label such as Cl1 counts that element's sites, in the structure's order.", "In our tests on five chlorides and bromides, the gap in r²SCAN with a U was up to 1.5 eV too narrow."], "caution": "Some of these results are doubtful; see the notes after them.", "structure": {"cell": {"a": 5.144, "c": 16.367}, "sites": [["Cs", "2a", 0, 0, 0], ["Cs", "2a", 0, 0, 0.2771], ["Cu", "2a", 0, 0, 0.634], ["Br", "2a", 0, 0, 0.7831], ["Cl", "2a", 0, 0, 0.4948], ["Cl", "4b", 0, 0.5, 0.1365]], "relaxed_in": "r²SCAN+U+rVV10 (U = 3 eV on Cu)", "starting_structure": "a calculated one from the Materials Project"}, "values": {"magnetic_order": "antiferromagnetic", "kind_of_order_is_decided_in_this_method": true, "net_moment_μB_per_formula_unit": 0.0, "site_moments_μB": {"Cu": [0.56, -0.56], "Br": [0.07, -0.07], "Cl1": [0.07, -0.07]}, "list_of_orders": [{"order": "the ground state's order (spins opposed in all of the Cu–Cu pairs at 5.11 Å and half at 8.99 Å)", "energy_meV_per_magnetic_atom": -16.9}, {"order": "spins opposed in 3/4 of the Cu–Cu pairs at 5.11 Å and half at 8.99 Å", "energy_meV_per_magnetic_atom": -15.3}, {"order": "spins opposed in half of the Cu–Cu pairs at 5.11 Å and half at 8.99 Å", "energy_meV_per_magnetic_atom": -13.1}, {"order": "spins opposed in none of the Cu–Cu pairs at 5.11 Å and all at 8.99 Å", "energy_meV_per_magnetic_atom": -0.3}, {"order": "parallel spins", "energy_meV_per_magnetic_atom": 0}]}, "ground_state": {"method": "r²SCAN+U+rVV10", "program": "dft", "energy_above_hull_meV_per_atom": 33}, "notes_on_the_results": {"notes": ["By their coarse meshes of k-points, the list's energies can be several meV off.", "Spins are opposed in all of the Cu–Cu pairs at 5.14 Å and in none at 7.27 Å. The spins form alternating (110) layers, 3.6 Å apart. The pairs that Cl bridges at over 140° are Cu–Cl–Cu at 5.14 Å (178°), all opposed.", "This is the lowest state found from six collinear starts. The list's distances and energies, per Cu, are from rougher runs with fewer k-points, on the structure relaxed from parallel spins. With the two compared states relaxed and with the full k-points, this state lies 19.8 meV per Cu below parallel spins. The list leaves out the state without moments, which lies at +186. In the list, the states at −0.3 and 0 are metals.", "The electrons with a U may settle in several states, and this is the lowest that a search found in this cell."]}}